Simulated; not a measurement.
{"material": "amorphous Lu₀.₆Ga₀.₄O₁.₀₉N₀.₂₇ on SiGe", "family": "amorphous insulators on silicon, germanium and other cubic channels", "design": {"channel": "SiGe", "host": "Lu", "guest": "Ga", "share": 0.4, "nitrogen": 0.2}, "what": "one cell of amorphous Lu₀.₆Ga₀.₄O₁.₀₉N₀.₂₇", "formula": "Ga19Lu28N13O51", "method": "Quenched from the melt with the learned potential PET-MAD, which also gave the vibrations, and relaxed with its cell in r²SCAN (our DFT code). The gap with vibrations is from one snapshot, so its difference from the gap at rest is noisy. A gap is at Γ. It passes over one filled level for every 20 anions, and up to as many empty ones that are spread over fewer than ten atoms. The optical permittivity is from r²SCAN in VASP.", "check_against_measurements": {"summary": "This method failed its check, against internal photoemission from one group on 12 channels and photoemission from seven groups on silicon. Between channels, a change in the insulator's conduction edge over the channel's valence edge was 0.68 eV off (root mean square), where 0.5 was allowed and predicting no change gives 0.70. A change of insulator was 0.69 eV off for electrons, against 0.64, and 0.87 for holes, against 0.92. Without silica, both were about twice as far off as predicting no change. Against internal photoemission, the conduction edges of insulators other than silica lay 0.5 eV too low on silicon, on average, and 0.5 eV too high on germanium. Barriers for holes were 0.7 eV too high on average, and Al₂O₃'s and HfO₂'s on silicon 0.9 to 2.3 eV too high. Nine of the alloy channels weren't compared, SiGe among them. The channel's gap, which the barrier for electrons subtracts, is unchecked, as are the density, the permittivity and the bonds.", "properties": {}}, "caveats": ["By our own rule, a cell is partly crystallised if its cations' strongest Bragg peak is over half a perfect crystal's. Glassy ones have 0.15 to 0.4 of it, and some lie between.", "The hybrid's gaps of these glasses can miss those of real films by about 2 eV either way. Silica's is 9.9 eV against a measured 8.9 (Afanas'ev and Stesmans, 2000)."], "quench_ps": 14.4, "partly_crystallised": false, "density_g_cm3": 8.098, "optical_permittivity_zz": 4.101, "gap_ev": {"r2scan": 2.707, "hse06": 3.625, "dielectric_dependent_pbe0": 4.302, "dielectric_dependent_pbe0_with_vibrations": 4.236}, "cations": {"Ga": {"anions_around": 4.053, "median_bond_angstrom": 1.9}, "Lu": {"anions_around": 6.321, "median_bond_angstrom": 2.251}}, "largest_force_left_ev_angstrom": 0.044, "structure_from_learned_potential": {"lattice_angstrom": [[11.408, 0.0, 0.0], [0.0, 11.408, 0.0], [0.0, 0.0, 11.408]], "sites_fractional": [["O", 0.4395, 0.3036, 0.5743], ["Ga", 0.6953, 0.7415, 0.5196], ["O", 0.7846, 0.4778, 0.1295], ["N", 0.9703, 0.2316, 0.2063], ["Ga", 0.6025, 0.4204, 0.8404], ["O", 0.6802, 0.31, 0.6099], ["Ga", 0.8307, 0.3475, 0.2153], ["O", 0.4219, 0.1441, 0.3681], ["O", 0.0935, 0.0591, 0.7524], ["Lu", 0.2791, 0.0416, 0.6959], ["O", 0.0418, 0.84, 0.3937], ["Lu", 0.1743, 0.9088, 0.0754], ["O", 0.7326, 0.6844, 0.1551], ["Lu", 0.5642, 0.2301, 0.2508], ["O", 0.5366, 0.001, 0.2232], ["O", 0.0315, 0.5309, 0.1739], ["O", 0.5758, 0.935, 0.8331], ["Lu", 0.641, 0.8446, 0.1943], ["Ga", 0.0645, 0.1361, 0.3371], ["O", 0.41, 0.8739, 0.4307], ["O", 0.8928, 0.6419, 0.9619], ["Ga", 0.7216, 0.8737, 0.8731], ["Ga", 0.0477, 0.6956, 0.9747], ["Lu", 0.3262, 0.2236, 0.9654], ["Lu", 0.1158, 0.3721, 0.1958], ["O", 0.3042, 0.4079, 0.8913], ["N", 0.1451, 0.2832, 0.0242], ["O", 0.6927, 0.8584, 0.4031], ["Ga", 0.9023, 0.8968, 0.0889], ["Lu", 0.6871, 0.6105, 0.9912], ["O", 0.0322, 0.3898, 0.8068], ["O", 0.1973, 0.8495, 0.6006], ["Lu", 0.5639, 0.439, 0.522], ["N", 0.1522, 0.1118, 0.4873], ["O", 0.4463, 0.0354, 0.6084], ["Lu", 0.5494, 0.1894, 0.6895], ["O", 0.0994, 0.8351, 0.8935], ["Lu", 0.0655, 0.6831, 0.2918], ["N", 0.8549, 0.9307, 0.8007], ["Lu", 0.5473, 0.01, 0.43], ["O", 0.7582, 0.482, 0.8499], ["Lu", 0.0802, 0.4967, 0.6647], ["Lu", 0.4282, 0.8717, 0.9443], ["N", 0.6426, 0.2582, 0.8526], ["O", 0.9115, 0.1008, 0.3895], ["O", 0.6868, 0.1335, 0.363], ["N", 0.5566, 0.7689, 0.6082], ["Lu", 0.8715, 0.916, 0.4016], ["Lu", 0.8502, 0.6284, 0.7658], ["O", 0.8805, 0.6476, 0.3163], ["O", 0.4258, 0.5751, 0.4932], ["O", 0.363, 0.1957, 0.7798], ["O", 0.2536, 0.5775, 0.6745], ["Ga", 0.3897, 0.4107, 0.2415], ["Lu", 0.2264, 0.902, 0.4067], ["O", 0.0341, 0.6719, 0.7336], ["O", 0.2055, 0.3786, 0.5787], ["N", 0.7272, 0.2242, 0.1435], ["O", 0.1562, 0.5795, 0.9383], ["O", 0.2457, 0.6938, 0.3501], ["N", 0.0158, 0.7796, 0.1223], ["O", 0.8983, 0.177, 0.6435], ["Lu", 0.3631, 0.5747, 0.9688], ["Ga", 0.728, 0.229, 0.9841], ["Lu", 0.8494, 0.3296, 0.7696], ["O", 0.6836, 0.5855, 0.4696], ["Ga", 0.0053, 0.1918, 0.0385], ["Lu", 0.8712, 0.5367, 0.4678], ["Ga", 0.5347, 0.6581, 0.7348], ["N", 0.5245, 0.4948, 0.7142], ["O", 0.4148, 0.7035, 0.8347], ["O", 0.5412, 0.5012, 0.9722], ["O", 0.0598, 0.5945, 0.4869], ["O", 0.0052, 0.0201, 0.0156], ["O", 0.7519, 0.8841, 0.0295], ["Ga", 0.0351, 0.0933, 0.6013], ["Lu", 0.2494, 0.5391, 0.4639], ["Ga", 0.8858, 0.6122, 0.1455], ["Lu", 0.3752, 0.7203, 0.2023], ["O", 0.288, 0.7608, 0.0278], ["N", 0.8071, 0.3845, 0.3733], ["O", 0.3202, 0.0334, 0.0194], ["Lu", 0.3464, 0.4074, 0.7072], ["N", 0.5385, 0.4072, 0.3123], ["O", 0.8842, 0.2279, 0.9348], ["O", 0.3478, 0.5378, 0.15], ["O", 0.8891, 0.4774, 0.6463], ["O", 0.941, 0.9553, 0.575], ["O", 0.5234, 0.7619, 0.0698], ["Ga", 0.8154, 0.122, 0.2432], ["Ga", 0.4657, 0.7269, 0.4608], ["Ga", 0.137, 0.415, 0.9232], ["Lu", 0.0268, 0.7774, 0.5785], ["N", 0.6697, 0.0405, 0.6058], ["O", 0.5352, 0.7018, 0.3078], ["O", 0.842, 0.7216, 0.5816], ["O", 0.3191, 0.9093, 0.8015], ["N", 0.25, 0.3834, 0.3306], ["O", 0.2914, 0.8861, 0.223], ["Ga", 0.5575, 0.9276, 0.6697], ["Ga", 0.0052, 0.9647, 0.8515], ["O", 0.6827, 0.7133, 0.8271], ["O", 0.8325, 0.9614, 0.2218], ["Ga", 0.8153, 0.0183, 0.6709], ["Lu", 0.7883, 0.2293, 0.4875], ["Lu", 0.2317, 0.7468, 0.766], ["Lu", 0.2943, 0.2509, 0.4635], ["Lu", 0.3594, 0.0636, 0.2048], ["Lu", 0.6639, 0.552, 0.2831], ["O", 0.4088, 0.25, 0.1369], ["O", 0.1632, 0.0545, 0.2428]]}, "structure_after_r2scan": {"lattice_angstrom": [[11.492, -0.056, 0.041], [-0.056, 11.05, -0.035], [0.041, -0.035, 11.662]], "sites_fractional": [["O", 0.4378, 0.2969, 0.5768], ["Ga", 0.6946, 0.7447, 0.5225], ["O", 0.7984, 0.4881, 0.1304], ["N", 0.966, 0.2348, 0.2015], ["Ga", 0.6062, 0.4207, 0.8438], ["O", 0.6817, 0.3055, 0.6049], ["Ga", 0.8389, 0.3522, 0.2121], ["O", 0.4177, 0.1385, 0.3696], ["O", 0.0886, 0.0544, 0.7413], ["Lu", 0.2786, 0.0424, 0.7058], ["O", 0.0596, 0.8447, 0.3972], ["Lu", 0.1709, 0.9145, 0.0752], ["O", 0.7391, 0.6924, 0.1642], ["Lu", 0.5662, 0.2247, 0.2435], ["O", 0.5312, 0.006, 0.2185], ["O", 0.0296, 0.5265, 0.1997], ["O", 0.571, 0.9396, 0.8292], ["Lu", 0.6374, 0.8496, 0.1938], ["Ga", 0.0634, 0.1272, 0.3293], ["O", 0.4196, 0.8694, 0.4249], ["O", 0.8861, 0.6632, 0.9371], ["Ga", 0.7175, 0.8785, 0.8654], ["Ga", 0.0378, 0.6961, 0.9712], ["Lu", 0.3249, 0.2271, 0.9705], ["Lu", 0.123, 0.3664, 0.1976], ["O", 0.3051, 0.4146, 0.8946], ["N", 0.1435, 0.2859, 0.0208], ["O", 0.6919, 0.8606, 0.4053], ["Ga", 0.8928, 0.8912, 0.0798], ["Lu", 0.7024, 0.6188, 0.9944], ["O", 0.0301, 0.3898, 0.8078], ["O", 0.1998, 0.8507, 0.6086], ["Lu", 0.5643, 0.4336, 0.5241], ["N", 0.1497, 0.101, 0.4739], ["O", 0.4401, 0.0307, 0.6104], ["Lu", 0.5534, 0.1882, 0.6926], ["O", 0.0966, 0.8381, 0.8973], ["Lu", 0.085, 0.685, 0.2991], ["N", 0.8519, 0.9315, 0.7922], ["Lu", 0.5501, 0.0128, 0.4342], ["O", 0.7623, 0.4808, 0.8475], ["Lu", 0.0779, 0.4892, 0.6628], ["Lu", 0.4282, 0.8756, 0.9471], ["N", 0.6481, 0.253, 0.8522], ["O", 0.9111, 0.0918, 0.3776], ["O", 0.6862, 0.1355, 0.3596], ["N", 0.5546, 0.763, 0.6082], ["Lu", 0.8769, 0.891, 0.3836], ["Lu", 0.8473, 0.6313, 0.7583], ["O", 0.892, 0.6815, 0.3332], ["O", 0.4275, 0.5673, 0.4982], ["O", 0.364, 0.1986, 0.788], ["O", 0.2516, 0.5734, 0.6744], ["Ga", 0.3889, 0.4109, 0.2482], ["Lu", 0.2378, 0.9023, 0.4284], ["O", 0.0349, 0.672, 0.7279], ["O", 0.2042, 0.3659, 0.5852], ["N", 0.7287, 0.2256, 0.1408], ["O", 0.1541, 0.5868, 0.9371], ["O", 0.2585, 0.69, 0.3619], ["N", 0.0033, 0.7691, 0.1221], ["O", 0.9002, 0.1759, 0.633], ["Lu", 0.3725, 0.5784, 0.9784], ["Ga", 0.7306, 0.2272, 0.9836], ["Lu", 0.8498, 0.3239, 0.7681], ["O", 0.684, 0.5855, 0.4657], ["Ga", 0.0028, 0.1936, 0.0397], ["Lu", 0.8733, 0.541, 0.4674], ["Ga", 0.5344, 0.656, 0.739], ["N", 0.5271, 0.4877, 0.7171], ["O", 0.4125, 0.7022, 0.837], ["O", 0.5505, 0.5059, 0.9738], ["O", 0.0634, 0.5941, 0.4857], ["O", 0.9981, 0.0174, 0.0118], ["O", 0.7438, 0.8813, 0.02], ["Ga", 0.0346, 0.0863, 0.5904], ["Lu", 0.2514, 0.5341, 0.4722], ["Ga", 0.8925, 0.6288, 0.1723], ["Lu", 0.3745, 0.7295, 0.209], ["O", 0.2909, 0.766, 0.0378], ["N", 0.8095, 0.3895, 0.3674], ["O", 0.3221, 0.033, 0.0241], ["Lu", 0.3473, 0.4028, 0.7117], ["N", 0.5368, 0.4043, 0.3145], ["O", 0.885, 0.2266, 0.9344], ["O", 0.3451, 0.5405, 0.1562], ["O", 0.8896, 0.4706, 0.6394], ["O", 0.9336, 0.9501, 0.5617], ["O", 0.5213, 0.7623, 0.0727], ["Ga", 0.8164, 0.1211, 0.2399], ["Ga", 0.472, 0.7192, 0.4589], ["Ga", 0.136, 0.4184, 0.9208], ["Lu", 0.0287, 0.7776, 0.5772], ["N", 0.6654, 0.0379, 0.606], ["O", 0.5357, 0.6987, 0.3056], ["O", 0.8406, 0.7207, 0.5806], ["O", 0.3123, 0.9106, 0.8125], ["N", 0.2509, 0.3816, 0.3374], ["O", 0.2674, 0.8899, 0.2357], ["Ga", 0.5532, 0.9241, 0.6692], ["Ga", 0.9999, 0.9648, 0.8473], ["O", 0.6771, 0.713, 0.8234], ["O", 0.8252, 0.9542, 0.2139], ["Ga", 0.814, 0.0146, 0.6599], ["Lu", 0.7915, 0.2302, 0.4809], ["Lu", 0.2261, 0.7411, 0.7724], ["Lu", 0.2931, 0.2448, 0.4655], ["Lu", 0.3518, 0.067, 0.2087], ["Lu", 0.6619, 0.5474, 0.2838], ["O", 0.4038, 0.2558, 0.1398], ["O", 0.1593, 0.0893, 0.2107]]}, "run_times": ["r²SCAN and HSE06 on the channel's crystal in our DFT code (8 atoms): 40 s on 16 vCPUs (AMD EPYC).", "melt, quench and vibrations of the glass with PET-MAD, 6 runs (111 atoms): 1,214 to 3,063 s each on 4 vCPUs (AMD EPYC, Intel Xeon).", "r²SCAN relaxation of the glass in our DFT code, 6 runs (111 atoms): 275 to 1,348 s each on 16 vCPUs (AMD EPYC, Intel Xeon).", "levels of the glass in our DFT code, once with HSE06 and twice with dielectric-dependent PBE0, 6 runs (111 atoms): 547 to 799 s each on 16 vCPUs (AMD EPYC).", "melt and quench of the insulator on the channel with PET-MAD, 10 runs (232 atoms): 515 to 1,871 s each on 16 vCPUs (AMD EPYC, Intel Xeon).", "r²SCAN relaxation of the stack in our DFT code, 10 runs (232 atoms): 303 to 529 s each on 16 vCPUs (AMD EPYC)."]}